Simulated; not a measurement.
{"molecule": "RuClBr2", "what": "The cross section and rate for the ionisation of dibromochlororuthenium by electrons, with its polarisability, in the gas", "formula": "Br2ClRu", "about": "Each species is calculated as one molecule in vacuum, in its lowest form found. Molecules are chosen to fill series, and some have never been made.", "series": ["The ions of MClBr2, in the gas", "The ions of RuClX2, in the gas", "The ions of RuClₙBr2, in the gas", "The ions of RuCl₃₋ₙBrₙ, in the gas", "The ions of RuClBrₙ, in the gas"], "method": {"structure": "The lowest form found of the neutral, a quartet, from starts that the learned potential OrbMol-v2 proposed. It was relaxed in ωB97X-D3(BJ), in PySCF.", "cross_section": "The binary-encounter-Bethe (BEB) model of Kim and Rudd (Phys. Rev. A 50, 3954), a formula with no fitted constant, on the binding and kinetic energies of Hartree–Fock orbitals from PySCF 2.15.1. Those are in def2-TZVP. The level with the largest share (59%) of the orbital that ωB97X-D3(BJ)'s ion lacks is moved to ωB97M-V's vertical ionisation energy, as is any that lies above that, and the others keep Hartree–Fock's energies, which are often too deep. The rates depend strongly on those levels, so they're rougher than the peak. It's the total over all the ions that a collision gives, but leaves out excitation followed by autoionisation. Orbitals of like energies are listed together. Atoms beyond Ne have that basis uncontracted, and SBKJC core potentials, after Huo and Kim (Chem. Phys. Lett. 319, 576). Ionisation from those cores is left out.", "on_G₀W₀'s_levels": "The same sum, on ωB97X-D3(BJ)'s orbitals in that basis, with their binding energies from PySCF's G₀W₀ (density-fitted, by analytic continuation), and with no level moved. Each estimates a band of the photoelectron spectrum, without spin–orbit coupling, though beyond about 20 eV a real band often breaks up into satellites. Levels that DFT puts deeper than 40 eV only keep DFT's energies, and are marked so. A level's make-up is Löwdin's, in the free atoms' orbitals. Each spin has levels of its own, which only roughly stand for the ion's multiplets.", "dipole_and_polarisability": "ωB97M-V without its VV10 term, in PySCF, with all electrons in x2c-TZVPPall and diffuse functions. The polarisability is the electronic part alone, from the dipole in small static fields."}, "checks_against_measurements": ["On 1 measured peak cross section of a transition metal's compound, BEB on Hartree–Fock's levels is off by 0.30 Å² (2.0%), but that is too few to judge. BEB on G₀W₀'s levels is off by 9.7%.", "The rates, and the cross sections away from the peak, aren't checked.", "On 23 measured first photoelectron bands of transition metals' compounds (mostly closed shells), G₀W₀ is off by a mean of 0.25 eV (2.6%) and at most 0.7 eV, which passes the limit of 5% that was set beforehand. Their deeper levels aren't checked.", "On 16 measured polarisabilities (of hydrides, halides, three metallocenes and OsO4), ωB97M-V is off by a mean of 0.31 Å³ (3.6%), which passes the limit of 6% that was set beforehand, as do its trends. It had no case like this one, so this counts as unchecked."], "vertical_ionisation_energy_eV": {"ωB97M-V": 9.55, "PBE0-D3(BJ)": 9.21, "r²SCAN-D4": 8.99, "B2GP-PLYP-D3(BJ)": 9.12, "CCSD(T)": 9.29}, "Hartree–Fock_orbitals_[binding_eV,kinetic_eV,electrons]": [[11.4, 20.7, 1], [11.5, 23.4, 1], [11.5, 26.6, 2], [11.8, 38.3, 1, "moved to the ionisation energy"], [11.9, 18.4, 1], [12.0, 26.2, 1], [12.4, 18.1, 1], [12.4, 29.0, 1], [12.7, 26.8, 1], [13.1, 22.6, 4], [13.2, 25.2, 1], [13.7, 23.6, 1], [15.0, 31.0, 1], [15.6, 39.4, 1], [15.9, 54.2, 1], [17.1, 49.0, 1], [17.7, 66.9, 2], [18.8, 63.0, 1], [28.3, 14.7, 3], [28.8, 14.8, 1], [29.6, 15.7, 2], [60.5, 60.7, 3], [67.5, 60.4, 3], [88.7, 37.6, 1], [94.4, 37.3, 1]], "BEB_cross_section_Å²": {"10 eV": 0.0291, "12 eV": 0.292, "15 eV": 2.24, "20 eV": 5.87, "30 eV": 10.5, "50 eV": 14.0, "70 eV": 14.5, "100 eV": 14.0, "200 eV": 10.9, "500 eV": 6.36, "1000 eV": 3.84}, "its_peak": {"eV": 70, "Å²": 14.5}, "BEB_rate_coefficient_for_Maxwellian_electrons_m³_per_s": {"kT = 2 eV": {"value": 3.1e-16, "with_the_methods'_highest_and_lowest_ionisation_energies": [3.1e-16, 3.4e-16]}, "kT = 3 eV": {"value": 2.9e-15, "with_the_methods'_highest_and_lowest_ionisation_energies": [2.9e-15, 3e-15]}, "kT = 5 eV": {"value": 2e-14, "with_the_methods'_highest_and_lowest_ionisation_energies": [2e-14, 2.1e-14]}, "kT = 10 eV": {"value": 1.1e-13, "with_the_methods'_highest_and_lowest_ionisation_energies": [1.1e-13, 1.1e-13]}}, "on_G₀W₀'s_levels": {"G₀W₀_levels_[binding_eV,kinetic_eV,electrons,make-up]": [[9.6, 51.9, 1, "65% Ru 4d, 21% Br 4p"], [9.9, 42.3, 1, "56% Br 4p, 27% Ru 4d"], [10.3, 38.9, 1, "59% Br 4p, 25% Ru 4d"], [10.6, 20.6, 1, "87% Br 4p"], [10.6, 37.4, 1, "62% Br 4p, 24% Ru 4d"], [10.6, 48.7, 1, "55% Ru 4d, 27% Br 4p"], [11.1, 21.3, 2, "79% Br 4p"], [11.6, 21.1, 2, "69% Br 4p, 21% Cl 3p"], [12.0, 22.1, 2, "56% Br 4p, 40% Cl 3p"], [12.1, 22.0, 1, "62% Cl 3p, 35% Br 4p"], [12.2, 25.7, 1, "72% Cl 3p"], [12.3, 21.6, 1, "69% Br 4p, 28% Cl 3p"], [12.9, 28.9, 1, "37% Br 4p, 31% Ru 4d"], [13.1, 33.2, 1, "57% Br 4p, 31% Ru 4d"], [13.2, 54.7, 1, "77% Ru 4d, 22% Br 4p"], [13.6, 39.9, 1, "48% Br 4p, 44% Ru 4d"], [13.7, 50.2, 1, "69% Ru 4d, 23% Cl 3p"], [13.9, 33.3, 1, "44% Cl 3p, 30% Ru 4d"], [14.4, 39.5, 1, "45% Ru 4d, 25% Br 4p"], [14.6, 47.6, 1, "63% Ru 4d, 24% Cl 3p"], [24.3, 15.0, 3, "89% Br 4s"], [24.6, 15.0, 1, "88% Br 4s"], [25.0, 15.6, 2, "80% Cl 3s"], [54.7, 60.6, 3, "99% Ru 4p", "DFT's"], [57.2, 60.6, 3, "99% Ru 4p", "DFT's"], [78.4, 37.6, 1, "98% Ru 4s", "DFT's"], [80.6, 37.6, 1, "98% Ru 4s", "DFT's"]], "BEB_cross_section_Å²": {"10 eV": 0.0263, "12 eV": 0.749, "15 eV": 3.49, "20 eV": 7.81, "30 eV": 13.0, "50 eV": 16.7, "70 eV": 17.2, "100 eV": 16.4, "200 eV": 12.7, "500 eV": 7.32, "1000 eV": 4.4}, "its_peak": {"eV": 66, "Å²": 17.2}, "BEB_rate_coefficient_for_Maxwellian_electrons_m³_per_s": {"kT = 2 eV": 5.1e-16, "kT = 3 eV": 4.3e-15, "kT = 5 eV": 2.7e-14, "kT = 10 eV": 1.3e-13}, "agreement": "Its first level, at 9.58 eV, is within 1% of ωB97M-V's vertical ionisation energy. Its peak is 18% above that on Hartree–Fock's levels, and its rate at kT = 3 eV is 50% above theirs."}, "in_ωB97M-V": {"dipole_moment_D": 0.38, "mean_polarisability_Å³": 15.3}, "atoms_in_ωB97X-D3(BJ)_Å": "Ru 0.000 0.000 0.000; Cl -0.800 -0.513 -1.983; Br 1.475 1.188 1.357; Br -1.214 -1.252 1.487", "run_times": ["ωB97X-D3(BJ) relaxations of a neutral species, with its vibrations, and its single points in four functionals and with spin–orbit coupling, and its ions at that structure, its Hartree–Fock orbitals and its dipole in small fields, in PySCF (4 atoms): 2,749 s on 4 vCPUs (AMD EPYC).", "ωB97X-D3(BJ) single points of a neutral and its cation, with the neutral's Hartree–Fock orbitals and G0W0 levels, in PySCF (4 atoms): 314 s on 4 vCPUs (Intel Xeon)."]}